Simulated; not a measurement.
{"formula": "SiC", "space_group": "R3m", "property": "point defect", "of": {"defect": "C on Si's site", "site": ["Si", "3a", 0, 0, 0.6191]}, "method": {"name": "r²SCAN supercell at one k-point, searched from several starting structures in PBEsol, corrected for its size, and set against HSE06's band edges", "program": "VASP 6.6.1, with our DFT code for the band edges and the permittivity, and pydefect 0.10.1 for the correction", "known_error": "This sort of defect wasn't checked systematically, but donors' levels deeper than 0.1 eV were 0.4 eV from measured ones on average, and anion vacancies' 0.6 eV; formation energies were 0.5 eV off for Schottky and Frenkel pairs, nearly all in halides, and a like calculation of neutral oxygen vacancies was 0.8 eV off."}, "notes": ["An electron that might trap itself beside it wasn't sought. Only the nearest neighbours are listed, so longer bonds may be left out. HSE06 often makes so wide a gap too narrow, by a few tenths of an eV or, in the widest, by over 2 eV, so levels may lie further from one edge or both than is given, and one just inside the true gap may be missed. The edges' error also passes into the formation energies of charged states, and of those with a shallow or localised carrier.", "The remaining notes are on the crystal's structure and ground state.", "The gap in r²SCAN is typically 20 to 30% too narrow, by our tests."], "caution": "Some of these results are doubtful; see the notes after them.", "structure": {"cell": {"a": 3.079, "c": 52.864}, "sites": [["Si", "3a", 0, 0, 0], ["Si", "3a", 0, 0, 0.0953], ["Si", "3a", 0, 0, 0.2381], ["Si", "3a", 0, 0, 0.381], ["Si", "3a", 0, 0, 0.5238], ["Si", "3a", 0, 0, 0.6191], ["Si", "3a", 0, 0, 0.8095], ["C", "3a", 0, 0, 0.0357], ["C", "3a", 0, 0, 0.131], ["C", "3a", 0, 0, 0.2739], ["C", "3a", 0, 0, 0.4168], ["C", "3a", 0, 0, 0.5595], ["C", "3a", 0, 0, 0.6548], ["C", "3a", 0, 0, 0.8453]], "relaxed_in": "r²SCAN", "starting_structure": "a calculated one from the Materials Project"}, "values": {"host_band_gap_eV": 2.74, "stable_charges": [0], "transition_levels": [], "formation_energy_with_fermi_level_at_valence_band_top_eV": {"0": 3.35}, "formation_energy_with_fermi_level_in_mid_gap_eV": 3.35, "growth_for_these_energies": {"favours_the_defect": "most", "chemical_potentials_from_elements_at_0_K_eV": {"C": 0.0, "Si": -0.6}, "in_equilibrium_with": ["elemental C"]}, "opposite_growth": {"chemical_potentials_from_elements_at_0_K_eV": {"C": -0.6, "Si": 0.0}, "in_equilibrium_with": ["elemental Si"], "adds_to_formation_energy_eV": 1.2}}, "ground_state": {"method": "r²SCAN", "program": "our DFT code", "energy_above_hull_meV_per_atom": 0, "magnetic_order": "none"}, "notes_on_the_results": {"notes": ["Charges from +2 to −2 were calculated, in a supercell of 126 atoms whose images lie 9.2 Å apart. There, at one mean-value k-point, away from Γ, VASP relaxed 18 defect structures with PBEsol, and then, with r²SCAN, the best at each charge that the defect held. A relaxation stops, often at its first step in the second functional, once it is predicted to gain under 4 meV more in the first or 8 meV in the second, and that gain is counted. One that runs out of steps may have up to 50 meV left. The size correction (after Kumagai and Oba) uses a static permittivity of 9.8 to 10.2 by axis. Of three sites it is on the one that is lowest at a charge of 0, by 0.02 and 0.04 eV in PBEsol. Its other charges were started only there, and on another site its levels may differ. Of the seven sites that Si has, only three were calculated.", "Aligned by the mean electrostatic potential, HSE06's valence-band top lies 0.49 eV below r²SCAN's, and its conduction-band bottom 0.02 eV above r²SCAN's, whose gap is 2.22 eV with the supercell's settings. Unless it is said below, a deep level stays put while those edges move, so its depth changes by that edge's shift.", "The defect is neutral at every Fermi level, with no level in the gap.", "At a charge of 0, it has 4 C at 1.68 Å, where Si had 4 C at 1.89 Å.", "With the Fermi level at the valence-band top, the formation energy is 4.57 eV at a charge of +2. By these runs that charge is never stable, and in a larger cell the defect may not keep it."]}, "run_times": {"this_property": ["Our DFT code, r²SCAN single point (14 atoms, 64 k-points): 6 s on 4 vCPUs (AMD EPYC).", "Our DFT code, HSE06 single point with band energies (14 atoms, 64 k-points, bands at 1 k-point): 23 s on 16 vCPUs (AMD EPYC).", "Our DFT code, r²SCAN single point with band energies (14 atoms, 169 k-points, bands at 4 k-points): 10 s on 4 vCPUs (AMD EPYC).", "Our DFT code, r²SCAN DFPT Γ-point phonons, permittivity and Born charges with their ground state (14 atoms, 64 k-points, further k-points of its own for the field's response): 23 s on 16 vCPUs (AMD EPYC).", "pydefect, finite-size charge corrections, 16 runs: 2 to 4 s each on 4 vCPUs (AMD EPYC), summing to 46 s.", "Its runs, timed or not, include those on the perfect crystal, and any on an element, but not those behind its hull of competing phases."]}}